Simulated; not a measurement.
{"formula": "Cs3Ca2H7", "space_group": "Cmmm", "property": "spin–orbit splittings at the band edges", "method": {"name": "r²SCAN with spin–orbit coupling", "program": "dft", "known_error": "In our tests on 11 semiconductors with no atom heavier than tellurium, r²SCAN's split-off energies were typically 5% under the measured ones (in Carrier and Wei, arXiv:cond-mat/0403409), while its gaps are usually too narrow, and its spin splittings have had only one test against measurement (Sakano et al., arXiv:1205.3005)."}, "notes": ["The bands, and so the gap, were made self-consistent with spin–orbit coupling, with no atom moved.", "The crystal has an inversion, which with time reversal keeps every level twofold, so no band's spins are split.", "Coordinates of k are in the reciprocal axes of the conventional cell.", "The remaining notes are on the crystal's structure and ground state.", "The gap in r²SCAN+rVV10 is typically 20 to 30% too narrow, by our tests."], "caution": "The crystal's structure or ground state is in some doubt; see the notes after the results.", "values": {"r²SCAN_gap_without_the_coupling_eV": 3.18, "r²SCAN_gap_with_the_coupling_eV": 3.18, "valence_top_at": "zone-boundary point k = (0, 1, 0.5)", "conduction_bottom_at": "zone-boundary point k = (0, 0, 0.5)", "valence_spin_splitting_meV": 0, "valence_spin_splitting_coefficient_α_eV_Å": 0, "conduction_spin_splitting_meV": 0, "conduction_spin_splitting_coefficient_α_eV_Å": 0}, "structure": {"cell": {"a": 4.62, "b": 24.428, "c": 4.471}, "sites": [["Cs", "2a", 0, 0, 0], ["Cs", "4i", 0, 0.1868, 0], ["Ca", "4j", 0, 0.4056, 0.5], ["H", "2c", 0.5, 0, 0.5], ["H", "4i", 0, 0.4054, 0], ["H", "4j", 0, 0.0944, 0.5], ["H", "4j", 0, 0.3119, 0.5]], "relaxed_in": "r²SCAN+rVV10", "starting_structure": "a calculated one from the Alexandria database"}, "ground_state": {"method": "r²SCAN+rVV10", "program": "dft", "energy_above_hull_meV_per_atom": 16, "magnetic_order": "none"}, "notes_on_the_results": {"notes": ["Without the coupling, neither edge is a threefold level that lies clear of the other bands, so no split-off energy is given.", "The remaining notes are on the crystal's structure and ground state.", "Another structure of this formula, one from Alexandria in space group I4/mmm, lies 15 meV per atom below the crystal."]}, "run_times": {"this_property": ["r²SCAN single point, 2 runs (12 atoms): 7 s (48 k-points) and 12 s (144 k-points) on 4 vCPUs (Intel Xeon).", "r²SCAN single point with band energies (12 atoms, 48 k-points, bands at 84 k-points): 10 s on 16 vCPUs (Intel Xeon).", "r²SCAN single point with band energies, 2 runs (12 atoms, 48 k-points): 9 s (bands at 24 k-points) and 13 s (bands at 43 k-points) on 4 vCPUs (Intel Xeon).", "r²SCAN+SOC single point with band energies (12 atoms, 48 k-points, with a search for the band edges over many further k-points): 12 s on 16 vCPUs (Intel Xeon).", "Together these used 8.6 vCPU-minutes."]}}